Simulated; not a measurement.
{"formula": "TlReO4", "space_group": "P2_1/c", "property": "relaxed structure and formation energy", "method": {"name": "r²SCAN", "program": "our DFT code", "known_error": "On oxides and halides in our tests, it missed measured formation enthalpies by 0.07 eV per atom and volumes by 1% on average. Its competing phases and elements may have used any of our builds. Put on one zero, their energies agreed within 0.13 meV per atom in nine of ten, but about one magnetic run in fifty ended in another state."}, "notes": ["A learned potential took the relaxation's first steps, and DFT finished it. No distortion of lower symmetry was looked for, except any that an order of spins or orbitals brings, so the crystal may be unstable against one.", "The values with spin–orbit coupling rest on a further run, with no atom moved. All the others leave it out. In our tests on six compounds, our DFT code and VASP differed by 0.01 eV per atom on average in the coupling's effect on the formation energy.", "The hull is built from a list of measured and predicted phases of these elements, in the same method. Most of those were relaxed by a learned potential and then loosely by DFT, which in a few left the potential's cell as it was.", "In our tests the cohesive energies of 22 transition metals missed by 0.4 eV per atom on average, and a compound carries its elements' errors in proportion.", "Without spin–orbit coupling, which lowers free atoms of Tl, Pb, Bi and Po, the cohesive energy is too high.", "A label such as Tl1 counts that element's sites, in the structure's order.", "The formation energy is relative to hcp Tl, hcp Re and O₂ molecules.", "The gap in r²SCAN is typically 20 to 30% too narrow, by our tests."], "values": {"formation_energy_eV_per_atom": -1.659, "energy_above_hull_meV_per_atom": 0, "cohesive_energy_eV_per_atom": 5.16, "band_gap_eV": 3.55, "gap_is_direct": true, "least_direct_gap_eV": 3.55, "density_g_per_cm3": 6.97, "volume_Å3_per_atom": 18.06, "magnetic_order": "none", "formation_energy_with_spin_orbit_eV_per_atom": -1.614, "band_gap_with_spin_orbit_eV": 3.46, "least_direct_gap_with_spin_orbit_eV": 3.46, "dimensions_of_bonding": 3, "is_polar": false, "nearest_neighbours_Å": {"Re–O": 1.73, "Tl–O": 2.83}, "neighbours": {"Tl1 and Tl3": "8 O at 2.83 to 3.02 Å", "Tl2": "9 O at 2.83 to 3.24 Å", "Re1, Re2 and Re3": "4 O at 1.73 to 1.74 Å [ReO₄ tetrahedron]", "O1, O5, O6, O7, O8, O9, O10, O11 and O12": "1 Re at 1.73 Å and 2 Tl at 2.83 to 3.02 Å", "O2 and O4": "1 Re at 1.73 to 1.74 Å and 3 Tl at 2.92 to 3.24 Å", "O3": "1 Re at 1.73 Å and 1 Tl at 2.83 Å (Re–O–Tl 157°)"}, "shortest_distances_of_other_pairs_Å": {"Tl–Re": 3.84}, "lowest_mixture_of_other_formulas": [{"formula": "Re2O7", "space_group": "P2_12_12_1", "share_of_atoms": 0.5, "formation_energy_eV_per_atom": -1.64, "structure_is_from": "the Materials Project"}, {"formula": "Tl3ReO5", "space_group": "P3_1", "share_of_atoms": 0.5, "formation_energy_eV_per_atom": -1.343, "structure_is_by_analogy": true}], "energy_above_that_mixture_meV_per_atom": -168}, "measured": ["Measured at an unlisted temperature: a = 17.428 Å, b = 13.353 Å, c = 5.636 Å and β = 90.14° (Rögner and Range, Zeitschrift für anorganische und allgemeine Chemie 619, 1017, 1993; COD 1517849). The relaxed volume is 0.8% smaller. In the measured cell, the relaxed fractional coordinates put every atom within 0.13 Å of its measured place.", "Measured on TlReO4 (phase not stated): density 6.89 g/cm³.", "Measured: volume 18.22 Å³/atom (diffraction)."], "structure": {"cell": {"a": 17.46, "b": 13.103, "c": 5.685, "beta": 90.58}, "sites": [["Tl", "4e", 0.0792, 0.1294, 0.4747], ["Tl", "4e", 0.2458, 0.6307, 0.9887], ["Tl", "4e", 0.4153, 0.1237, 0.4934], ["Re", "4e", 0.0832, 0.6126, 0.5305], ["Re", "4e", 0.2501, 0.1244, 0.9834], ["Re", "4e", 0.4166, 0.6279, 0.4935], ["O", "4e", 0.0097, 0.692, 0.4386], ["O", "4e", 0.077, 0.59, 0.8305], ["O", "4e", 0.0776, 0.4995, 0.3749], ["O", "4e", 0.1703, 0.6706, 0.4736], ["O", "4e", 0.1818, 0.2039, 0.8583], ["O", "4e", 0.2106, 0.0561, 0.2127], ["O", "4e", 0.2823, 0.0411, 0.7691], ["O", "4e", 0.3269, 0.1953, 0.0883], ["O", "4e", 0.3481, 0.7045, 0.3597], ["O", "4e", 0.374, 0.5547, 0.7097], ["O", "4e", 0.4566, 0.5492, 0.2828], ["O", "4e", 0.4885, 0.7015, 0.6192]], "relaxed_in": "r²SCAN", "before_relaxation": {"source": "a measured one from the Crystallography Open Database", "space_group": "P2_1/c", "cell": {"a": 17.428, "b": 13.353, "c": 5.636, "beta": 90.14}, "sites": [["Tl", "4e", 0.0799, 0.1287, 0.4748], ["Tl", "4e", 0.246, 0.6304, 0.9892], ["Tl", "4e", 0.4141, 0.1242, 0.4939], ["Re", "4e", 0.0835, 0.6146, 0.5329], ["Re", "4e", 0.2496, 0.1231, 0.9847], ["Re", "4e", 0.4174, 0.6262, 0.4939], ["O", "4e", 0.009, 0.692, 0.444], ["O", "4e", 0.077, 0.59, 0.834], ["O", "4e", 0.082, 0.506, 0.367], ["O", "4e", 0.169, 0.677, 0.485], ["O", "4e", 0.178, 0.202, 0.876], ["O", "4e", 0.215, 0.057, 0.226], ["O", "4e", 0.277, 0.041, 0.769], ["O", "4e", 0.329, 0.193, 0.067], ["O", "4e", 0.347, 0.702, 0.373], ["O", "4e", 0.377, 0.556, 0.721], ["O", "4e", 0.453, 0.549, 0.276], ["O", "4e", 0.493, 0.698, 0.607]]}}, "notes_on_the_results": {"notes": ["Through its 8 O, Tl1 shares edges with 4 Tl, and corners with 1 Tl and 8 Re. Through its 9 O, Tl2 shares faces with 2 Tl, edges with 2 Tl and 1 Re, and corners with 3 Tl and 7 Re. Through its 8 O, Tl3 shares edges with 4 Tl, and corners with 8 Re. Through its 4 O, Re1 shares an edge with 1 Tl, and corners with 7 Tl. Through their 4 O, Re2 and Re3 each share corners with 8 Tl.", "Another structure of this formula, one from our own calculations in space group I4_1/a, lies 3 meV per atom below the crystal, which counts as a tie, and has nearly the same volume.", "The relaxed crystal is itself among the listed phases, one from the Materials Project, and the Materials Project or the COD lists a sample in its space group.", "No moments survive from a start with parallel spins.", "The band gap is direct, at a point near k = (0.21, 0, −0.43). Here k is in the reciprocal axes of the conventional cell."]}, "run_times": {"relaxation_and_ground_state": ["The learned potential PET-MAD, first guess at the structure, which DFT may not use (72 atoms): 37 s on 4 vCPUs (Intel Xeon).", "Our DFT code, r²SCAN single point, 2 runs (72 atoms): 7 s (6 k-points) and 12 s (8 k-points, spin-polarised) on 16 vCPUs.", "Our DFT code, r²SCAN relaxation, 2 runs (72 atoms): 48 s (8 k-points, 6 steps) and 57 s (42 k-points, 2 steps) on 16 vCPUs (Intel Xeon).", "Our DFT code, r²SCAN single point with band energies (72 atoms, 8 k-points, bands at 34 k-points): 4 s on one H100 GPU.", "Our DFT code, r²SCAN single point with band energies, 3 runs (72 atoms, 8 k-points): from 58 s (bands at 34 k-points) to 98 s (bands at 67 k-points) on 16 vCPUs (Intel Xeon), summing to 3.8 min.", "Our DFT code, r²SCAN single point with band energies (72 atoms, 8 k-points, bands at 17 k-points): 2.1 min on 4 vCPUs (Intel Xeon Platinum 8375C).", "Our DFT code, r²SCAN+SOC single point with band energies (72 atoms, 6 k-points, bands at 16 k-points): 62 s on 16 vCPUs (AMD EPYC).", "Together these used 2.0 vCPU-hours and 4 s of an H100."]}}